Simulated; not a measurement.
{"formula": "CrPuO6", "space_group": "C2", "property": "effective masses", "method": {"name": "r²SCAN+rVV10 without spin–orbit coupling or phonons, as the bare bands' conductivity masses, averaged over each edge's carriers at 300 K", "program": "The DFT code and BoltzTraP2 26.3.1"}, "notes": ["The layers lie in the ab plane.", "A carrier's mass is the harmonic mean over directions.", "The distance to the next band is the least at one k-point, among the states within 0.1 eV of the edge.", "A density-of-states mass is that of one band with both spins which would hold as many carriers.", "The moments are held in their order, which a real crystal may have lost at 300 K. Another order, even of nearly the same energy, can halve or double a heavy mass.", "Values are capped at 50 mₑ. A heavier mass is only rough, and the interpolation's noise can make it far too light.", "In reality an actinide's 5f bands are much changed by spin–orbit coupling and by correlation, which are left out, so the figures for any edge that is made of them are only a rough guide.", "Coordinates of k are in the reciprocal axes of the conventional cell.", "The remaining notes are on the crystal's structure and ground state.", "A partly filled 5f shell has several states in r²SCAN, and a calculation can end in one that is up to 0.1 eV per atom above the lowest, with another gap and another ranking of the magnetic orders.", "r²SCAN puts the filled 5f levels of plutonium too high and the empty ones too low, so the real gap may be much wider than r²SCAN's, as it was by 1.5 to 2 eV in our tests of three dioxides.", "r²SCAN+rVV10 can choose the wrong magnetic order, or give one to a crystal that really has none."], "caution": "Some of these results are doubtful; see the notes after them.", "values": {"electron_mass_mₑ": 15, "electron_masses_by_direction_mₑ": {"along a": 8.0, "along b": 15, "normal to the ab plane": "over 50"}, "electron_mass_within_layers_mₑ": 10, "electron_density_of_states_mass_mₑ": 14, "effective_density_of_conduction_states_at_300_K_per_cm3": 1.4e+21, "conduction_bottom_at": "near k = (0, 0.38, 0)", "distance_to_the_next_conduction_band_of_its_spin_eV": 0.6, "distance_to_the_conduction_bottom_of_the_other_spin_eV": 0.36, "hole_mass_mₑ": 16, "hole_masses_by_direction_mₑ": {"along b": 10, "along a": 22, "normal to the ab plane": 25}, "hole_mass_within_layers_mₑ": 14, "hole_density_of_states_mass_mₑ": 12, "effective_density_of_valence_states_at_300_K_per_cm3": 1e+21, "valence_top_at": "near k = (0.35, 0, 0.4)", "distance_to_the_next_valence_band_of_its_spin_eV": 0.0, "distance_to_the_valence_top_of_the_other_spin_eV": 0.35}, "structure": {"cell": {"a": 4.42, "b": 11.696, "c": 4.233, "beta": 95.34}, "sites": [["Cr", "2a", 0, 0, 0], ["Pu", "2a", 0, 0.7381, 0], ["O", "4c", 0.1981, 0.9094, 0.2296], ["O", "4c", 0.2265, 0.0805, 0.805], ["O", "4c", 0.2595, 0.7402, 0.714]], "relaxed_in": "r²SCAN+rVV10", "starting_structure": "a calculated one from the Alexandria database"}, "ground_state": {"method": "r²SCAN+rVV10", "program": "dft", "energy_above_hull_meV_per_atom": 42, "magnetic_order": "ferromagnetic", "kind_of_order_is_decided_in_this_method": false}, "notes_on_the_results": {"notes": ["Electrons, whose edge lies at a point near k = (0, 0.38, 0): 7.97 mₑ along a, 15.0 along b and 630 normal to the ab plane, with a harmonic mean of 15.5. Within the layers the mass runs from 7.97 mₑ along a to 15.0 along b, with a harmonic mean of 10.4. Their density-of-states mass, that of one band with both spins which would hold as many carriers as all their valleys do, is 14.3 mₑ. At the edge's own wavevector, the next band of its spin lies 0.83 eV higher. Among the states within 0.1 eV of the edge, that vertical distance falls to about 0.60 eV. The other spin's edge lies about 0.36 eV higher.", "HSE06 puts the conduction bottom at zone-boundary point k = (0, 0, 0.5), so the electrons' masses may differ from these.", "HSE06 puts the valence top at zone-boundary point k = (0.5, 0.5, −0.5), so the holes' masses may differ from these.", "The gap of these bands, 1.41 eV, is well under HSE06's, 2.96, so their edges may be other states than the real ones, or have other shapes.", "The remaining notes are on the crystal's structure and ground state.", "The crystal lies 42 meV per atom above another structure of this formula, one from our own calculations in space group P-1.", "The ground state's moments on plutonium are the spins alone, without the orbital moments that spin–orbit coupling brings. The real moments on plutonium, and their order, may be quite different, or they may vanish.", "The magnetic order is undecided, since the lowest states are too close to rank with confidence."], "on_the_method": {"known_error": "We have no test on magnets or on bands as narrow as its electrons' and holes', whose masses depend strongly on the functional, and whose real carriers often hop as small polarons."}}, "run_times": {"this_property": ["r²SCAN+rVV10 single point with band energies, 6 runs (8 atoms, 480 k-points, spin-polarised): from 31 s (bands at 154 k-points) to 88 s (bands at 320 k-points) on 16 vCPUs, summing to 6.0 min.", "BoltzTraP2, band interpolation and Boltzmann transport (8 atoms, 6 bands, 472 irreducible k-points): 9 s on 4 vCPUs (AMD EPYC).", "Together these used 97 vCPU-minutes."]}}